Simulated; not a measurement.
{"formula": "TbMnO3", "space_group": "Pnma", "property": "relaxed structure and ground state", "method": {"name": "optB88-vdW", "program": "VASP 6.6.1", "in_general": "The crystal is relaxed with density functional theory in VASP, a plane-wave PAW code, using optB88-vdW, a nonlocal van der Waals functional, with spin. DFT starts from a learned potential's guess (PET-MAD or PET-OMat) where that lies near the starting structure, and from the starting structure too where the guess goes far. A few collinear magnetic orders are tried wherever a moment survives, and the relaxation keeps the starting symmetry unless such an order lowers it. All this is at 0 K, for perfectly ordered crystals, without zero-point energy, spin–orbit coupling or a Hubbard U. VASP gives the energies, forces and stresses, and our own optimiser moves the atoms and the cell, with the stress corrected for the finite cutoff.", "caveats": ["Holding 4f in the core can leave false steps in formation energy against La and Lu, which keep it in the valence. We haven't measured them in optB88-vdW. A frozen 4f shell overstates the lanthanides' contraction. In our r²SCAN tests against measured cells, insulators' volumes were typically 2% too large with Pr or Nd and 1 to 2% too small with Dy to Tm, against 0.5% too large with Y, La or Lu.", "Tb's filled 4f level can really lie above the anions' bands, and narrow the gap greatly. Tb₂O₃'s measured optical gap is 3.8 eV (quoted by Gillen et al., arXiv:1208.0503), while in our test HSE06 gave 5.1 with that shell frozen.", "This functional's exchange is a GGA's, which makes a magnetic insulator's gap far too narrow, or closes it. In our test rev-vdW-DF2 gave NiCl₂ 1.0 eV, where HSE06 gave 4.2.", "Our PAW files hold the 4f electrons of Tb in the core, as those of a trivalent ion, so its 4f moments and levels are left out unless a method treats that shell by name."]}, "notes": ["Tb is calculated as trivalent, with its 4f electrons held in the core, so their moment and levels are left out.", "This functional's exchange is a GGA's, which makes a magnetic insulator's gap far too narrow, or closes it. In our test rev-vdW-DF2 gave NiCl₂ 1.0 eV, where HSE06 gave 4.2."], "structure": {"cell": {"a": 5.887, "b": 7.37, "c": 5.268}, "sites": [["Tb", "4c", 0.0864, 0.25, 0.4804], ["Mn", "4a", 0, 0, 0], ["O", "4c", 0.4669, 0.25, 0.609], ["O", "8d", 0.1734, 0.5523, 0.701]], "relaxed_in": "optB88-vdW", "starting_structure": "a measured one from the Crystallography Open Database", "before_relaxation": {"space_group": "Pnma", "cell": {"a": 5.856, "b": 7.401, "c": 5.302}, "sites": [["Tb", "4c", 0.081, 0.25, 0.4836], ["Mn", "4a", 0, 0, 0], ["O", "4c", 0.4694, 0.25, 0.6083], ["O", "8d", 0.1733, 0.5523, 0.7085]]}}, "values": {"volume_Å3_per_atom": 11.43, "density_g_per_cm3": 7.61, "formation_energy_eV_per_atom": -2.945, "band_gap_eV": 0.56, "least_direct_gap_eV": 0.68, "magnetic_order_without_4f_moments": "antiferromagnetic", "net_spin_moment_without_4f_moments_μB_per_formula_unit": 0.0, "largest_atomic_spin_moment_without_4f_moments_μB": 3.02}, "measured": ["Measured at an unlisted temperature: a = 5.856 Å, b = 7.401 Å and c = 5.302 Å (Blasco et al., Physical Review B 62, 5609, 2000; COD 1525688). The relaxed volume is 0.5% smaller. In the measured cell, the relaxed fractional coordinates put every atom within 0.04 Å of its measured place."], "notes_on_the_results": {"notes": ["Relaxed TbMnO₃: space group Pnma, 20 atoms in the primitive cell, 11.43 Å³ per atom, 7.61 g/cm³", "Neighbours: Tb has 8 O at 2.27 to 2.56 Å [1 more O at 3.18 Å]. Mn has 6 O (2 at 1.92, 2 at 1.94 and 2 at 2.23 Å) [MnO₆ octahedron, uneven bonds, angles 86 to 94°]. O1 has 2 Mn at 1.94 Å (144° apart) and 2 Tb at 2.27 and 2.34 Å. O2 has 2 Mn at 1.92 and 2.23 Å and 3 Tb (1 at 2.32, 1 at 2.51 and 1 at 2.56 Å). The shortest Tb–Mn distance is 3.06 Å, Mn–Mn 3.68 Å and Tb–Tb 3.82 Å.", "Formation energy: −2.945 eV per atom, from hcp Tb (space group P6_3/mmc), antiferromagnetic γ-Mn (space group I4/mmm, not its usual form) and O₂ molecules.", "Holding 4f in the core can leave false steps in formation energy against La and Lu, which keep it in the valence. We haven't measured them in optB88-vdW. A frozen 4f shell overstates the lanthanides' contraction. In our r²SCAN tests against measured cells, insulators' volumes were typically 2% too large with Pr or Nd and 1 to 2% too small with Dy to Tm, against 0.5% too large with Y, La or Lu. Tb's filled 4f level can really lie above the anions' bands, and narrow the gap greatly. Tb₂O₃'s measured optical gap is 3.8 eV (quoted by Gillen et al., arXiv:1208.0503), while in our test HSE06 gave 5.1 with that shell frozen.", "Magnetism: antiferromagnetic, with no net moment. Spins are opposed in all of the Mn–Mn pairs at 3.68 Å and in half at 3.95 Å. The spins form (120) layers 1.6 Å apart, two up and two down. The pairs that O bridges at over 140° are Mn–O–Mn at 3.68 Å (144°), all opposed; and Mn–O–Mn at 3.95 Å (145°), half opposed. The moments within atomic spheres, whose radii are about 0.4 of each atom's shortest bond and so grow with it, are Mn ±3.02; O2 ±0.06 and 0.00 μB. Tb's 4f moment is left out, since its 4f electrons are held in the core.", "This is the lowest state found from 17 collinear starts. On the structure relaxed from parallel spins, rougher runs with fewer k-points give the states these energies in meV per Mn, by the share of Mn–Mn pairs that are opposed: parallel, 0; none at 3.79 Å, half at 3.88 Å and none at 5.29 Å, +6.1; none at 3.79 Å, half at 3.88 Å and all at 5.29 Å, +6.1; half at 3.79 Å, none at 3.88 Å and none at 5.29 Å, +11.4; this order (all at 3.79 Å, half at 3.88 Å and none at 5.29 Å), +25; all at 3.79 Å, all at 3.88 Å and none at 5.29 Å, +107. With each relaxed and with the full k-points, this state lies 37 meV per Mn below parallel spins. The list leaves out further states, from +13.4 up.", "This order shifts atoms by up to 0.04 Å, which is averaged out in the structure above. Before that averaging, Mn has 6 O (4 at 1.91 to 1.94 and 2 at 2.20 to 2.26 Å).", "Band gap (optB88-vdW): 0.56 eV, indirect. The least direct gap is 0.68 eV. That is in the zone of the magnetic cell, which is twice as large as the crystal's primitive cell and folds its bands."]}, "run_times": {"this_calculation": ["VASP, optB88-vdW single point, 32 runs (spin-polarised): from 54 s (20 atoms, 24 k-points, light settings) to 38 min (80 atoms, 16 k-points, light settings) on 32 vCPUs, summing to 4.7 h.", "The learned potential PET-OMat, finite-difference Hessian to precondition DFT's relaxation, 10 runs: from 6 s to 22 s (both of those: 20 atoms) on 4 vCPUs (AMD EPYC), summing to 93 s.", "VASP, optB88-vdW relaxation, 10 runs (spin-polarised): from 13 min (20 atoms, 96 k-points, 5 steps) to 82 min (40 atoms, 48 k-points, 7 steps) on 32 vCPUs (AMD EPYC), summing to 6.5 h.", "VASP, optB88-vdW single point with band energies (40 atoms, 128 k-points, bands at 96 k-points, spin-polarised): 68 min on 32 vCPUs (AMD EPYC).", "Together these used 395 vCPU-hours."]}}